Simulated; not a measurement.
{"material": "A free film of polar orthorhombic (Pca2₁) Hf0.5Zr0.5O2 with (111) faces, 5 layers of cations thick, at -3% biaxial strain, with 1 × (OH⁻ added on the polarisation's positive face and H⁺ added on its negative one) in the cell", "series": ["A free film of polar orthorhombic (Pca2₁) Hf0.5Zr0.5O2 with (111) faces, 5 layers of cations thick, with 1 × (OH⁻ added on the polarisation's positive face and H⁺ added on its negative one) in the cell. What changes is the strain.", "A free film of polar orthorhombic (Pca2₁) Hf0.5Zr0.5O2 with (111) faces, 5 layers of cations thick, at -3% biaxial strain. What changes is what cancels the polarisation's bound charge.", "A free film of a compound in the phase polar orthorhombic (Pca2₁) with (111) faces, 5 layers of cations thick, at -3% biaxial strain, with 1 × (OH⁻ added on the polarisation's positive face and H⁺ added on its negative one) in the cell. What changes is the compound."], "method": "Plane-wave PAW DFT in VASP 6.6.1, with static nuclei and a 600 eV cutoff, on a neutral periodic film of Zr10Hf10O41H2 with 14 Å of vacuum and a dipole correction. It was cut from the crystal's r²SCAN+rVV10 structure (indexed on a cell of 5.248, 5.039 and 5.061 Å at 90.0°, 90.2° and 90.0°), with a face of 6.928 × 7.057 Å at 60.9°. Hf and Zr fill alternate planes, which cross the film. Energies are on a 1×2 k-mesh that is shifted off Γ. Levels are on a 2×2 one with Γ, which can miss a band's edge, and so are HSE06's energies, as differences from r²SCAN+rVV10's. One-shot HSE06 is HSE06's energy and levels on r²SCAN+rVV10's orbitals, without self-consistency. There is no vibrational energy, substrate or electrode. The learned potential PET-MAD, with an electrostatic term of ours, relaxed 792 arrangements of a face on 1 cut of the crystal, with the inside held, and then 34 whole films. It also relaxed 3 starts made from the forms that like films take at another thickness or strain, in a smaller cell or in a like compound, or from its own with Hf and Zr exchanged. With steps from PET-MAD, r²SCAN+rVV10 relaxed 2 structures, and this is the lowest that keeps the phase. The others ended +0.02 eV from it. No larger cell was searched, and no other phase unless this film or a like one fell into it. Every atom was free, with no symmetry. The other functionals' values are single points on that structure and on its crystal's. By our own marks, a film keeps its phase if at most a twentieth of its middle layers' bonds break, as few are new, and as vectors they lie within 0.35 Å of the crystal's on average. A bond that moves by over 1.2 Å counts as broken.", "known_errors": ["We have no measured energy for this sort of ending.", "The crystals' ionisation energies in HSE06, one-shot or self-consistent, against 9 from photoemission on oxides and GaN: 7% off on average (our mark is 10%), and 3 are too large in size; the changes between them are 71% off (mark 50%), and 24 of 27 go the right way. This missed our marks.", "A search with twice the effort, from another seed, found a lower form, by over 0.02 J/m², in 3 of 34 films with an ending or moved ions that keep their phase. The largest gain was 0.09 J/m², or 8% of their mean surface energy.", "The records give the forms so found, but a film with no such start may have missed as much.", "With hydrogen on the faces, the levels depend on which of several nearly tied arrangements is lowest. In 33 of our first 94 watered films with several forms, those within 0.1 eV of each other differed by over 0.5 eV in the vacuum's step, and by up to 1.9 eV, or 30% of an ionisation energy.", "In PBEsol, Quantum ESPRESSO's energies for each area differ from VASP's by 1.1% on average, in 82 of our bare films.", "On average over the 306 of our bare Hf0.5Zr0.5O2 films that had both, one-shot HSE06 differs from self-consistent HSE06 by 0.2% in the energy for each area, +0.05 eV (+0.6%) in the ionisation energy and +0.13 eV (+2.4%) in the gap."], "doubts": ["Some of these results are doubtful; see the notes after them."], "thickness_at_the_crystal's_density_nm": 1.51, "r²SCAN+rVV10_phase": "Of the 53 bonds that its middle has as cut, it has broken 0, and it has made 0 new. As vectors they lie 0.03 Å from the crystal's. The coordination there is 6.8. So it keeps its phase.", "energies": {"about": "The film's energy over that of its crystal under the same strain and the gases, for the area of its two faces, so it's their mean. The cell takes up 1 H2O, as free molecules at 0 K.", "surface_energy_J_per_m2": {"r²SCAN+rVV10": 1.03, "r²SCAN": 0.808, "PBEsol": 0.772, "LDA": 0.948, "one-shot HSE06": 0.741, "spread_as_percent_of_the_main_value": 28}, "the_compound's_usual_phase": "monoclinic (P2₁/c)", "the_film's_energy_over_that_phase's_crystal_and_the_gases_meV_per_cation": {"r²SCAN+rVV10": 395.7, "r²SCAN": 364.2, "PBEsol": 332.4, "LDA": 330.3, "one-shot HSE06": 345.5}, "its_own_crystal's_part_of_that_meV_per_cation": {"r²SCAN+rVV10": 121.1, "r²SCAN": 148.9, "PBEsol": 126.6, "LDA": 77.6, "one-shot HSE06": 147.9}, "energy_of_the_change_from_the_bare_film_eV": {"for": "each pair of charges", "r²SCAN+rVV10": -1.683, "r²SCAN": -1.514, "PBEsol": -1.559, "LDA": -2.097, "one-shot HSE06": -1.457, "methods_agree_on_the_sign": "yes"}}, "r²SCAN+rVV10_stress": {"about": "The film's stress beyond its crystal's, as the mean of its two faces. It's positive where a face would shrink, and x is along the cell's first axis.", "surface_stress_N_per_m": {"xx": 6.14, "yy": 3.3, "xy": 0.16}, "the_crystal's_own_GPa": {"xx": -12.9, "yy": -14.96, "xy": -1.14}}, "r²SCAN+rVV10_polarisation": {"the_crystal's_bound_charge_by_formal_charges": "0.98 e on each face of the cell (37 μC/cm²), positive on the bottom", "opposite_charge_of_the_moved_ions_e": 1, "cations'_mean_shift_against_the_anions_along_x_y_and_the_normal_A": {"in_the_crystal": [0.208, -0.136, -0.186], "in_the_film's_middle": [0.207, -0.142, -0.194]}, "about_that_shift": "The film's is the crystal's, plus the mean change in each middle cation's offset from the centre of the 8 anions that are its nearest in the unstrained crystal. ", "that_shift_in_the_middle_along_the_crystal's_as_percent_of_it": 102}, "levels_eV": {"the_top's_vacuum_over_the_bottom's": {"r²SCAN+rVV10": -0.06, "r²SCAN": -0.06, "PBEsol": -0.06, "LDA": -0.06}, "about_the_edges": "Against the vacuum beside each face. The film's own edges are its last filled and first empty levels, wherever in the film they lie. The crystal's edges are those of the bulk, placed by the mean potential at the middle layers' cations, so they leave out surface states and confinement.", "the_film's_own_edges": {"r²SCAN+rVV10": {"top": {"ionisation_energy": 6.53, "electron_affinity": 2.09}, "bottom": {"ionisation_energy": 6.59, "electron_affinity": 2.15}, "gap": 4.44}, "one-shot HSE06": {"top": {"ionisation_energy": 7.28, "electron_affinity": 1.62}, "bottom": {"ionisation_energy": 7.35, "electron_affinity": 1.68}, "gap": 5.66}}, "the_crystal's_edges": {"r²SCAN+rVV10": {"top": {"ionisation_energy": 6.69, "electron_affinity": 2.06}, "bottom": {"ionisation_energy": 6.76, "electron_affinity": 2.13}, "gap": 4.63}, "one-shot HSE06": {"top": {"ionisation_energy": 7.44, "electron_affinity": 1.59}, "bottom": {"ionisation_energy": 7.51, "electron_affinity": 1.66}, "gap": 5.85}}}, "r²SCAN+rVV10_structure": {"about": "Coordinations are Hoppe's effective ones, with their weighted bond lengths. An anion's charge is Bader's, with its hydrogens'. A face's anions are those down to 1.2 Å under its outer layer of cations.", "space_group_within_0.05_A": "P1", "its_cut_leaves_two_like_faces": false, "the_crystal": {"coordination": 6.8, "bond_A": 2.116, "bader_charge_e": 2.66, "anions": ["4 O on 3 cations at 2.09 Å, -1.33 e", "4 O on 4 cations at 2.16 Å, -1.34 e"]}, "layers_of_cations_from_the_top": {"coordination": [5.9, 6.7, 6.8, 6.7, 6.1], "bond_A": [2.099, 2.116, 2.117, 2.119, 2.12], "bader_charge_e": [2.64, 2.67, 2.66, 2.66, 2.64]}, "spacings_between_them_A": [3.021, 3.028, 3.015, 3.028], "their_changes_from_the_crystal's_percent": [-0.1, 0.1, -0.3, 0.1], "each_face's_anions_and_any_foreign_ones_inside": {"top": ["1 O on 2 cations at 1.98 Å, -1.26 e", "4 O on 3 cations at 2.12 Å, -1.33 e", "2 O on 4 cations at 2.16 Å, -1.33 e", "1 OH on 2 cations at 2.20 Å, -0.70 e"], "bottom": ["1 O on 2 cations at 2.04 Å, -1.30 e", "4 O on 3 cations at 2.14 Å, -1.32 e", "2 O on 4 cations at 2.16 Å, -1.34 e", "1 OH on 2 cations at 2.22 Å, -0.69 e"]}, "cell_A": [[6.928, 0.0, 0.0], [3.435, 6.165, 0.0], [0.0, 0.0, 30.3]], "fractional_positions": {"H": "0.8950 0.9172 0.7686; 0.0413 0.5279 0.2314", "O": "0.9106 0.9774 0.7413; 0.3951 0.6599 0.7304; 0.9645 0.5649 0.7254; 0.4540 0.0328 0.7231; 0.7925 0.3466 0.7036; 0.3244 0.3809 0.6781; 0.7837 0.8745 0.6673; 0.1638 0.9690 0.6657; 0.5810 0.6479 0.6395; 0.0463 0.3542 0.6311; 0.6438 0.2396 0.6263; 0.1271 0.6908 0.6214; 0.4531 0.0356 0.6044; 0.9865 0.0592 0.5783; 0.4478 0.5517 0.5683; 0.8264 0.6498 0.5641; 0.2349 0.3279 0.5399; 0.7003 0.0455 0.5315; 0.3078 0.9188 0.5273; 0.7871 0.3729 0.5206; 0.1132 0.7167 0.5058; 0.6485 0.7407 0.4783; 0.1086 0.2283 0.4682; 0.4749 0.3379 0.4639; 0.8918 0.0078 0.4404; 0.3549 0.7342 0.4331; 0.9733 0.5999 0.4277; 0.4471 0.0557 0.4203; 0.7698 0.3997 0.4092; 0.3089 0.4228 0.3769; 0.7657 0.9097 0.3680; 0.1279 0.0259 0.3632; 0.5244 0.6932 0.3449; 0.9891 0.4373 0.3371; 0.6415 0.2757 0.3274; 0.1012 0.7428 0.3204; 0.4127 0.1005 0.3025; 0.9685 0.0902 0.2728; 0.6985 0.7533 0.2690; 0.4339 0.5746 0.2680; 0.0907 0.4162 0.2535", "Hf": "0.6386 0.6931 0.7027; 0.6415 0.1678 0.6958; 0.3152 0.3694 0.6021; 0.3046 0.8546 0.6003; 0.9780 0.0475 0.5029; 0.9690 0.5332 0.4988; 0.6384 0.7286 0.4039; 0.6282 0.2168 0.3995; 0.2954 0.4221 0.3050; 0.3027 0.8817 0.2986", "Zr": "0.1282 0.2408 0.6965; 0.1329 0.7132 0.6959; 0.7983 0.9085 0.5974; 0.7888 0.3993 0.5923; 0.4573 0.5923 0.4978; 0.4492 0.0797 0.4928; 0.1141 0.2749 0.3980; 0.1125 0.7643 0.3930; 0.7767 0.9591 0.3006; 0.7849 0.4445 0.2904"}}, "notes_on_the_results": {"doubts": ["The bare film leaves this phase, so the energy of the change from it includes that, and is only rough. "]}, "run_times": ["a crystal's r²SCAN+rVV10 relaxation in VASP, with steps from PET-MAD, 2 runs (12 atoms): 255 to 281 s each on 16 vCPUs (AMD EPYC, Intel Xeon).", "a crystal's r²SCAN+rVV10 relaxation in VASP, with steps from PET-MAD (12 atoms): 611 s on 8 vCPUs (AMD EPYC).", "a search of the faces with the learned potential PET-MAD, 5 runs (60 to 63 atoms): 276 to 808 s each on 16 vCPUs (AMD EPYC, Intel Xeon).", "a film's r²SCAN+rVV10 relaxation in VASP, with steps from PET-MAD, 12 runs (60 to 63 atoms): 754 to 2,242 s each on 16 vCPUs (AMD EPYC, Intel Xeon).", "relaxations with the learned potential PET-MAD, 3 runs (60 to 63 atoms): 34 to 99 s each on 8 vCPUs (AMD EPYC, Intel Xeon).", "a film's single points in VASP, in r²SCAN+rVV10, r²SCAN, PBEsol and the LDA, with Bader's charges by critic2, 2 runs (60 to 63 atoms): 1,068 to 1,207 s each on 16 vCPUs (AMD EPYC).", "a film's one-shot HSE06 single point in VASP, after one in r²SCAN+rVV10, 2 runs (60 to 63 atoms): 1,630 to 1,816 s each on 16 vCPUs (AMD EPYC).", "a crystal's single points in VASP, in r²SCAN+rVV10, r²SCAN, PBEsol and the LDA, with Bader's charges by critic2, 2 runs (12 atoms): 189 to 248 s each on 8 vCPUs (AMD EPYC).", "a crystal's one-shot HSE06 single point in VASP, after one in r²SCAN+rVV10, 4 runs (12 atoms): 174 to 250 s each on 8 vCPUs (AMD EPYC).", "a crystal's single points in VASP, in r²SCAN+rVV10, r²SCAN, PBEsol and the LDA, with Bader's charges by critic2, 2 runs (12 atoms): 169 to 322 s each on 16 vCPUs (AMD EPYC).", "a molecule's r²SCAN+rVV10 relaxation in VASP, and its single points in the other functionals (3 atoms): 457 s on 16 vCPUs (AMD EPYC)."]}